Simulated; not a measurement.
{"subject": "4H-SiC with B on 1.56% of the C sites (7.6×10²⁰ cm⁻³)", "series": ["Dopants on 1.56% of the C sites of 4H-SiC (7.6×10²⁰ cm⁻³)", "B on C in 4H-SiC"], "host": {"name": "4H-SiC", "space_group": "P6_3mc", "conventional_vectors_ang": {"a": [1.539, -2.665, 0.0], "b": [-3.078, 0.0, 0.0], "c": [0.0, 0.0, -10.077]}, "about": "Its lattice was relaxed beforehand in our DFT code, with r²SCAN.", "conduction_edge_at": "M", "valence_edge_at": "Γ"}, "cell": {"about": "One neutral dopant in a periodic cell with the undoped lattice, so the dopants form an ordered array, all of them substitutional, with no pairs, clusters or compensating defects. It doesn't show whether so much can be dissolved, or how much of it would be active in a real sample. In particular, one neutral dopant can't form a negative DX centre by taking another's electron.", "formula": "Si64C63B", "nearest_dopants_apart_ang": 10.1, "vectors_ang": [[0.0, 0.0, 10.077], [12.311, 0.0, 0.0], [-6.156, 10.662, 0.0]]}, "structure": {"method": "r²SCAN in VASP 6.6.1 (our patched build), on a k-mesh of 3×3×3, through Γ, with our own optimiser. PBEsol first relaxed 12 starts with no symmetry in a cell of 72 atoms: the dopant on each of the 2 distinct sites, and on the best one or two, with its neighbours moved out or in, with a bond broken in either of two ways, and shaken. r²SCAN then relaxed the lowest few there, each with the symmetry that it nearly had, and the best once more with no symmetry and a bond stretched. The lowest, and up to three others that might be lower at this concentration, were then relaxed in this cell. A form with less symmetry is taken only if it's lower by about 0.03 eV. In r²SCAN, a dopant whose valence differs from the replaced atom's began with a moment, and unless one is given lost it, or was lower without it. A hybrid's own relaxation, which wasn't run, might trap a carrier that this leaves free.", "site": "C 2a, beside 4 Si (quasi-cubic)", "point_group": "3m", "keeps_the_site's_symmetry": true, "dopant's_move_ang": 0.01, "bonds_ang": ["Si 1.917", "Si 1.933", "Si 1.933", "Si 1.933"], "the_replaced_atom's_bonds_ang": ["Si 1.886", "Si 1.886", "Si 1.886", "Si 1.889"], "atoms_near_the_dopant_ang": ["B 0.000 0.000 0.000", "Si 0.000 0.000 -1.917", "Si -1.572 -0.908 0.665", "Si 1.572 -0.908 0.665", "Si 0.000 1.816 0.665", "C 0.000 -1.793 -2.530", "C -1.552 2.685 0.010", "C -1.553 0.897 -2.530", "C 1.549 -2.686 0.010", "C 3.101 0.001 0.010", "C 1.552 2.685 0.010", "C 1.553 0.897 -2.530", "C -3.101 0.001 0.010", "C -1.549 -2.686 0.010", "C -1.557 -0.899 2.558", "C 1.557 -0.899 2.558", "C 0.000 1.798 2.558", "Si 0.000 0.000 3.148", "Si -1.538 2.662 -1.879", "Si 1.536 -2.663 -1.879", "Si 3.075 0.001 -1.879", "Si 1.538 2.662 -1.879", "Si -3.074 0.001 -1.879", "Si -1.536 -2.663 -1.879", "Si -3.078 1.777 0.645", "Si 0.000 -3.554 0.645", "Si 3.078 1.777 0.645"], "other_forms": [{"energy_over_it_eV": 0.05, "site": "C 2b, beside 4 Si (hexagonal)", "point_group": "3m", "keeps_the_site's_symmetry": true, "dopant's_move_ang": 0.02, "bonds_ang": ["Si 1.923", "Si 1.934", "Si 1.934", "Si 1.934"]}], "notes": ["Another site or form lies close, and the other methods might prefer it."]}, "lattice_strain": {"method": "r²SCAN in VASP 6.6.1 (our patched build): the doped cell's stress, less the undoped cell's and corrected for the plane waves' cutoff and the forces left on its atoms, over the host's stiffness. This is the strain that would free the cell, to first order, averaged over the dopant's orientations. It includes the free carriers' own effect. The bands below are at the undoped lattice, and the gap's further change is the undoped host's under this strain, in r²SCAN.", "known_error": "Against measured lattices, for 17 dopants in Si, Ge, diamond, GaAs, GaSb and two oxides, the median error in the strain over the dopants' density was 0.25 Å³, or 9%, with every sign right, which passed our check. In those oxides, Nb's in SrTiO₃ was 1% too large, and Sn's in In₂O₃ 37% too small. It has no layered host.", "mean_linear_strain_percent": 0.122, "by_axis_percent": {"across c": 0.093, "along c": 0.182}, "linear_strain_over_the_dopants'_density_ang3": 1.62, "gap's_further_change_eV": -0.007}, "bands": {"method": "Each method is a self-consistent run in VASP 6.6.1 (our patched build) on the structure above, with a Gaussian smearing of 0.08 eV and no spin–orbit coupling. Our own script unfolds its orbitals by projecting them on the host's Bloch states. A doped cell's band edge is where most of the weight of the host's edge state has gone, so the dopant's own states may lie in the gap beyond it. Where the dopant splits degenerate states, an edge or valley is the mean of those that fold onto one k-point of the cell. Changes are from the same cell with no dopant, and an edge's own shift is against the mean potential at the cores of the host's atoms beyond the dopant's neighbours. A share on an atom is that of the weight within all the atoms' spheres. Carriers count as free where over half of their orbital (or 35%, if that gives a whole number of them) lies on the host's few states nearest the edge, or nearly all on its nearest dozen, and the edge itself holds some. Two filled orbitals that share one such state evenly count as one. The plane waves reach 430 eV, with the PAW files B_GW, C_GW and Si_GW. Levels are from the doped cell's valence edge, and their ranges are over the k-points that were run. The dopant's own are the states with over a quarter of their weight on it, within the energies that were looked at. For these levels, an edge that isn't well defined is taken as the undoped cell's, aligned by the potential at the cores, or, in a cell with no free carriers or partly filled band, as its lowest empty level, if that is higher.", "known_error": "Which of a dopant's carriers are bound, and its own levels, weren't checked against measurements, and one dopant in a cell can't be a mixture of charge states. Mo on 6.25% of In₂O₃'s In sites has no free electrons here in HSE06, though measured Mo-doped films have 2 to 5×10²⁰ cm⁻³. In our tests on F in ZnO and Al in Si, a cutoff of 620 eV with finer grids moved the meta-GGAs' change of gap, Fermi level and mass by at most 1%. For Al in 54 atoms of Si, a finer k-mesh moved HSE06's by 3%, 1% and under 1%. The array's shape matters. For 147 dopants in two shapes of cell, scaled to one concentration, r²SCAN's change of gap differed by a median of 0.012 eV (28% of it), and for one in ten by over 0.04 eV, or more than its own size.", "HSE06, a screened hybrid": {"k_mesh": "2×2×2, shifted off Γ", "spin": "It was started with a moment, and the array's moments are all parallel. An edge's level is the two spins' mean.", "outcome": "The dopant mixes so strongly with the host's valence band that its holes are neither clearly free nor clearly bound, so they are given no number, Fermi level or mass.", "moment_bohr_magnetons": {"in_the_dopant's_sphere": 0.15, "in_its_neighbours'": 0.1}, "undoped_gap_eV": 3.136, "conduction_edge": {"shift_eV": 0.045, "weight_kept_percent": 99, "on_the_dopant_percent": 0.5, "split_in_the_minority_spin_between": [{"shift_eV": 0.019, "weight_percent": 65}, {"shift_eV": 0.092, "weight_percent": 30}], "minority_spin_over_majority_eV": 0.006}, "valence_edge": {"note": "It isn't well defined, since the dopant spreads its weight over levels that lie well apart.", "split_in_the_minority_spin_between": [{"shift_eV": -0.172, "weight_percent": 53}, {"shift_eV": 0.475, "weight_percent": 45}]}, "impurity_bands_in_the_gap": [{"spin": "minority", "range_at_its_few_k_points_eV": [-0.06, 0.47], "on_the_dopant_percent": 20, "on_its_neighbours_percent": 20, "can_hold_electrons": 1}, {"spin": "minority", "mean_eV": 0.38, "range_eV": [0.36, 0.48], "filled_percent": 24, "on_the_dopant_percent": 18, "on_its_neighbours_percent": 18, "can_hold_electrons": 1}], "energies_looked_at_eV": [-0.7, 6.7], "notes": ["Its k-mesh is too coarse to give a wide band's mean level or filling, and may part one such band into several entries."]}, "r²SCAN, a meta-GGA": {"k_mesh": "4×4×4, shifted off Γ", "spin": "It was started with a moment, and the array's moments are all parallel. An edge's level is the two spins' mean.", "outcome": "The dopant mixes so strongly with the host's valence band that its holes are neither clearly free nor clearly bound, so they are given no number, Fermi level or mass.", "undoped_gap_eV": 2.605, "conduction_edge": {"shift_eV": 0.049, "weight_kept_percent": 99, "on_the_dopant_percent": 0.5, "split_in_the_minority_spin_between": [{"shift_eV": 0.021, "weight_percent": 64}, {"shift_eV": 0.089, "weight_percent": 30}], "minority_spin_over_majority_eV": 0.001}, "valence_edge": {"note": "It isn't well defined, since the dopant spreads its weight over levels that lie well apart.", "split_in_the_minority_spin_between": [{"shift_eV": -0.208, "weight_percent": 40}, {"shift_eV": 0.254, "weight_percent": 59}]}, "impurity_bands_in_the_gap": [{"spin": "majority", "mean_eV": 0.09, "range_eV": [-0.01, 0.22], "filled_percent": 66, "on_the_dopant_percent": 15, "on_its_neighbours_percent": 14, "can_hold_electrons": 1}, {"spin": "minority", "mean_eV": 0.13, "range_eV": [0.03, 0.25], "filled_percent": 51, "on_the_dopant_percent": 15, "on_its_neighbours_percent": 15, "can_hold_electrons": 1}], "energies_looked_at_eV": [-1.1, 6.2]}, "TASK, a meta-GGA made for band gaps": {"k_mesh": "4×4×4, shifted off Γ", "spin": "It was started with a moment, and the array's moments are all parallel. An edge's level is the two spins' mean.", "outcome": "The dopant mixes so strongly with the host's valence band that its holes are neither clearly free nor clearly bound, so they are given no number, Fermi level or mass.", "moment_bohr_magnetons": {"in_the_dopant's_sphere": 0.07, "in_its_neighbours'": 0.04}, "undoped_gap_eV": 2.955, "conduction_edge": {"shift_eV": 0.049, "weight_kept_percent": 99, "on_the_dopant_percent": 0.6, "split_in_the_minority_spin_between": [{"shift_eV": 0.022, "weight_percent": 65}, {"shift_eV": 0.095, "weight_percent": 32}], "minority_spin_over_majority_eV": 0.003}, "valence_edge": {"note": "It isn't well defined, since the dopant spreads its weight over levels that lie well apart.", "split_in_the_minority_spin_between": [{"shift_eV": -0.204, "weight_percent": 44}, {"shift_eV": 0.303, "weight_percent": 55}]}, "impurity_bands_in_the_gap": [{"spin": "majority", "mean_eV": 0.07, "range_eV": [-0.04, 0.21], "filled_percent": 78, "on_the_dopant_percent": 14, "on_its_neighbours_percent": 13, "can_hold_electrons": 1}, {"spin": "minority", "mean_eV": 0.18, "range_eV": [0.07, 0.3], "filled_percent": 39, "on_the_dopant_percent": 16, "on_its_neighbours_percent": 16, "can_hold_electrons": 1}], "energies_looked_at_eV": [-0.9, 6.5]}, "LAK, a meta-GGA made for gaps and bonding": {"k_mesh": "4×4×4, shifted off Γ", "spin": "It was started with a moment, and the array's moments are all parallel. An edge's level is the two spins' mean.", "outcome": "The dopant mixes so strongly with the host's valence band that its holes are neither clearly free nor clearly bound, so they are given no number, Fermi level or mass.", "moment_bohr_magnetons": {"in_the_dopant's_sphere": 0.06, "in_its_neighbours'": 0.04}, "undoped_gap_eV": 3.008, "conduction_edge": {"shift_eV": 0.047, "weight_kept_percent": 99, "on_the_dopant_percent": 0.5, "split_in_the_minority_spin_between": [{"shift_eV": 0.02, "weight_percent": 65}, {"shift_eV": 0.086, "weight_percent": 30}], "minority_spin_over_majority_eV": 0.001}, "valence_edge": {"note": "It isn't well defined, since the dopant spreads its weight over levels that lie well apart.", "split_in_the_minority_spin_between": [{"shift_eV": -0.202, "weight_percent": 43}, {"shift_eV": 0.287, "weight_percent": 56}]}, "impurity_bands_in_the_gap": [{"spin": "majority", "mean_eV": 0.08, "range_eV": [-0.03, 0.21], "filled_percent": 76, "on_the_dopant_percent": 14, "on_its_neighbours_percent": 14, "can_hold_electrons": 1}, {"spin": "minority", "mean_eV": 0.17, "range_eV": [0.07, 0.29], "filled_percent": 41, "on_the_dopant_percent": 16, "on_its_neighbours_percent": 16, "can_hold_electrons": 1}], "energies_looked_at_eV": [-0.9, 6.6]}}, "run_times": ["PBEsol relaxation of a doped cell in VASP, 12 runs (72 atoms): 203 to 483 s each on 8 vCPUs (AMD EPYC).", "r²SCAN relaxation of a doped cell in VASP, 5 runs (72 to 128 atoms): 518 to 2,369 s each on 32 vCPUs (AMD EPYC).", "r²SCAN stress of the doped cell in VASP (128 atoms): 4,383 s on 32 vCPUs (AMD EPYC).", "r²SCAN stress of the undoped cell in VASP (128 atoms): 677 s on 32 vCPUs (AMD EPYC).", "r²SCAN bands of the doped cell in VASP (128 atoms): 2,750 s on 32 vCPUs (AMD EPYC).", "r²SCAN bands of the undoped cell in VASP (128 atoms): 928 s on 32 vCPUs (AMD EPYC).", "r²SCAN bands of the undoped cell with carriers in a uniform background in VASP (128 atoms): 937 s on 32 vCPUs (AMD EPYC).", "TASK bands of the doped cell in VASP (128 atoms): 1,521 s on 32 vCPUs (AMD EPYC).", "TASK bands of the undoped cell in VASP (128 atoms): 501 s on 32 vCPUs (Intel Xeon).", "TASK bands of the undoped cell with carriers in a uniform background in VASP (128 atoms): 622 s on 32 vCPUs (Intel Xeon).", "LAK bands of the doped cell in VASP (128 atoms): 1,300 s on 32 vCPUs (Intel Xeon).", "LAK bands of the undoped cell in VASP (128 atoms): 839 s on 32 vCPUs (AMD EPYC).", "LAK bands of the undoped cell with carriers in a uniform background in VASP (128 atoms): 859 s on 32 vCPUs (AMD EPYC).", "HSE06 bands of the doped cell in VASP (128 atoms): 12,343 s on 32 vCPUs (AMD EPYC).", "HSE06 bands of the undoped cell in VASP (128 atoms): 6,507 s on 32 vCPUs (AMD EPYC).", "HSE06 bands of the undoped cell with carriers in a uniform background in VASP (128 atoms): 4,627 s on 32 vCPUs (AMD EPYC)."]}